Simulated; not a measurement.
{"formula": "Y3Mg3Ir2Pt", "space_group": "P-62m", "property": "surface energy and work function", "of": {"face": "(0 0 0 1)", "terminations": ["Mg3Ir2, with Y3Pt at 2.01 Å beneath it as cut", "Y3Pt, with Mg3Ir2 at 2.02 Å beneath it as cut"]}, "method": {"name": "r²SCAN on a slab", "program": "dft", "known_error": "In our r²SCAN tests, work functions were 0.2 eV too low on average and up to 0.7 (37 faces of 16 crystals), and five elements' mean surface energies within 21% of measurement; compounds' are untested."}, "notes": ["The surface stress is rough: in our test on one face of a metal, it went from 0.8 to 1.9 N/m with the mesh and the thickness.", "The cut breaks 19.5 Y–Mg (3.20 to 3.31 Å), 13.0 Y–Ir (2.98 Å) and 6.5 Mg–Pt (2.70 Å) bonds per nm², for the two new faces together.", "The slab's two sides differ, so its energy and stress are their means, and any pair of numbers is in the order of the terminations.", "The slab is bare and stoichiometric. A learned potential (PET-OMat) chose its cut and starting positions, from which r²SCAN relaxed it, with its middle held. A reconstruction may have been missed, and no other thickness was tried.", "The values leave out spin–orbit coupling."], "values": {"mean_surface_energy_J_per_m2": 1.33, "work_function_eV": [3.63, 3.26], "mean_tensile_surface_stress_averaged_over_directions_N_per_m": 1.1, "outer_atoms_move_out_from_slab_middle_A": [{"Mg": 0.13, "Ir": -0.28}, {"Y": -0.1, "Pt": -0.05}]}, "structure": {"cell": {"a": 7.299, "c": 4.031}, "sites": [["Y", "3f", 0.4132, 0, 0], ["Mg", "3g", 0.7533, 0, 0.5], ["Ir", "2d", "1/3", "2/3", 0.5], ["Pt", "1a", 0, 0, 0]], "relaxed_in": "r²SCAN", "starting_structure": "a calculated one from the Open Quantum Materials Database", "slab": {"atoms": 27, "thickness_A": 12.1, "surface_cell": {"a": 7.3, "b": 7.3, "gamma": 120.0}}}, "ground_state": {"method": "r²SCAN", "program": "dft", "energy_above_hull_meV_per_atom": 0, "magnetic_order": "none"}, "run_times": {"this_property": ["The learned potential PET-OMat, first guess at the structure, which DFT may not use (9 atoms): 9 s on 4 vCPUs (AMD EPYC).", "The learned potential PET-OMat, screening and relaxations of candidate slabs, 3 runs (at most 112 atoms): from 17 s (1 face) to 4.2 min (11 faces) on 16 vCPUs (AMD EPYC), summing to 5.2 min.", "r²SCAN relaxation in a fixed cell, 4 runs (cell with vacuum): from 22 s (18 atoms, 45 k-points, 4 steps) to 5.4 min (54 atoms, 18 k-points, 5 steps) on 16 vCPUs, summing to 7.0 min.", "r²SCAN single point, 5 runs: from 23 s (18 atoms, 112 k-points, cell with vacuum) to 2.1 min (54 atoms, 42 k-points, cell with vacuum) on 16 vCPUs (AMD EPYC), summing to 4.2 min.", "r²SCAN single point, 3 runs (9 atoms): from 53 s (1,088 k-points) to 3.9 min (1,260 k-points) on 4 vCPUs (Intel Xeon), summing to 8.6 min.", "Together these used 5.0 vCPU-hours.", "These runs were for 4 cuts of its faces together."]}}